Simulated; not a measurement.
{"formula": "Cs3GaSn4", "space_group": "Pmmn", "property": "orbital make-up of the electronic states", "method": {"name": "r²SCAN, with Löwdin's projections of the states", "program": "our DFT code", "known_error": "In our tests on 61 crystals, our DFT code and VASP agreed within 0.05 eV on a centre and 1 point on a share nine times in ten, but another choice of orbitals often changes a share by 10 to 60% of itself, and typically moves a centre by 0.1 eV, or by 0.3 for an early metal's d and 0.7 for a metal's p."}, "notes": ["Our DFT code projects the states on free atoms' orbitals, made orthogonal by Löwdin's method, and our own script averages over energy, so counts and shares are approximate.", "A shell's centre is the mean energy of the middle 80% of its filled states, over all its element's atoms, and its marks are the means around their 10% and 90% points. Its count includes its share of the bonds, so a formally empty shell has one too.", "Energies are from the Fermi level, and states are counted down to −17 eV. A shell may have gaps between its marks, so its centre is a mean and needn't be a level. Weight in a distant band can pull a mark far out, and the centre too.", "Densities of states are of both spins, and are converged to about 5%, except beside narrow peaks and in dips. Those at the Fermi level are averaged over about 0.1 eV, so beside a steep edge they take in its tail.", "The empty d shell of Cs isn't projected on, though those of Ca, Sr and Ba are. So the other atoms' figures take in part of that weight, and can read up to about a fifth higher than they would beside one of those three.", "The rest of the states lies in shells that aren't named, such as most elements' outer s, or in no orbital, as between the atoms. Most metals' empty p shells aren't projected on, so their neighbours' counts and shares take in part of that weight.", "These states are calculated without spin–orbit coupling, which would split Cs 5p and Sn 5p."], "structure": {"origin_choice": 2, "cell": {"a": 7.674, "b": 14.317, "c": 6.22}, "sites": [["Cs", "2a", 0.25, 0.25, 0.0595], ["Cs", "4e", 0.25, 0.015, 0.6632], ["Ga", "2b", 0.25, 0.75, 0.8259], ["Sn", "4e", 0.25, 0.6239, 0.1573], ["Sn", "4f", 0.5511, 0.25, 0.5511]], "relaxed_in": "r²SCAN", "starting_structure": "a calculated one from the Alexandria database"}, "values": {"filled_shells": {"Cs 5p": {"electrons_per_atom": 5.9, "centre_eV": -10.34, "lower_mark_eV": -10.7, "upper_mark_eV": -10.0}, "Ga 4s": {"electrons_per_atom": 1.2, "centre_eV": -6.46, "lower_mark_eV": -9.7, "upper_mark_eV": -3.9}, "Ga 4p": {"electrons_per_atom": 2.3, "centre_eV": -3.09, "lower_mark_eV": -8.5, "upper_mark_eV": -0.5}, "Sn 5s": {"electrons_per_atom": 1.6, "centre_eV": -6.99, "lower_mark_eV": -10.2, "upper_mark_eV": -3.4}, "Sn 5p": {"electrons_per_atom": 2.8, "centre_eV": -2.4, "lower_mark_eV": -7.3, "upper_mark_eV": -0.9}}, "states_at_the_fermi_level_per_eV_per_atom": 0.39, "mean_states_per_eV_per_atom_in_ranges_from_the_fermi_level": {"−1.5 to 0 eV": 0.26, "−0.3 to 0 eV": 0.32, "0 to 0.3 eV": 0.34, "0 to 1.5 eV": 0.46}, "shares_at_the_fermi_level_percent": {"Sn 5p": 68, "Ga 4p": 17, "Sn 5s": 3, "the rest": 11}, "states_at_the_fermi_level_per_eV_per_atom_of_its_element": {"Ga 4s": 0.002, "Ga 4p": 0.54, "Sn 5s": 0.023, "Sn 5p": 0.53}}, "ground_state": {"method": "r²SCAN", "program": "our DFT code", "energy_above_hull_meV_per_atom": 30, "magnetic_order": "none"}, "notes_on_the_results": {"notes": ["Within 1.5 eV of the Fermi level the density of states, per eV and atom and averaged over about 0.1 eV, is highest (1.03) at the lower end of that range. Unaveraged, it is under 0.002, as in a gap or a very light band, from about −1.23 to −0.93 eV."]}, "run_times": {"this_property": ["Our DFT code, r²SCAN single point with density of states (16 atoms, 90 k-points, 495-point k-mesh for the density of states): 36 s on 16 vCPUs (AMD EPYC)."]}}